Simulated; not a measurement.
{"material": "amorphous Ta₇₂Hf₁₅Zr₁₃ oxide", "family": "amorphous high-κ oxides", "design": {"base": "Ta", "second": "Hf", "second_percent": 15, "third": "Zr", "third_percent": 13, "fourth": null, "fourth_percent": 0, "nitrogen": 0}, "nominal_atomic_percent": {"Hf": 4.46, "O": 70.24, "Ta": 21.43, "Zr": 3.87}, "method": "One cell of this glass, which learned potentials quenched from the melt and DFT then relaxed. One cell's values scatter about the glass's. Springs kept the hot anions from pairing. So fast a quench leaves more disorder than a real glass has, and the composition may really crystallise or unmix. VASP then calculated the cells in r²SCAN+rVV10 at one k-point, without spin. A learned potential proposes how the ions follow a strain or a field, and directions in which it slides are pinned. That can leave one cell's modulus a fifth too high. The moduli are Voigt's averages, an upper bound. Neighbours are counted within 1.32 times the cation's usual distance to its three nearest anions, and their means are over the cations. The mean bond length averages each kind of bond's median. The formation energy is from the elements' crystals and molecules, with no correction. The electrons' responses are plain r²SCAN's. The spectrum is of independent electrons on a finer mesh, with the empty bands raised by HSE06's shift. Tauc's line is fitted where α is 30,000 to 200,000 per cm, and no gap is given where it ends well below the cells' lowest transitions. The index is at 633 nm, from ε∞ in a finite field, with that spectrum's dispersion.", "check_against_measurements": {"summary": "Against measurements on dense films and bulk glasses of oxides and oxynitrides, this method's mean error, and its root-mean-square error in a change, were: density 1% low and 5% (45 cases); Young's modulus 18% low and 21% (29 cases); index 1% high and 3% (34 cases); dielectric constant κ 3% low and 37% (76 cases); Tauc gap 13% low and 23% (31 cases, and 1 with no value). Over amorphous materials of all sorts, they were 1% high and 2% for 50 bond lengths, and 1% high and 13% for 53 coordination numbers. No formation energy or thermal conductivity was compared.", "properties": {"density": {"bar": "met", "least_change_taken_as_resolved": "12%"}, "Young's modulus": {"bar": "missed, with an error in a change of 21% (23% among films), against a bar of 11% and 64% for predicting no change", "least_change_taken_as_resolved": "26%"}, "refractive index": {"bar": "missed, with an error in a change of 4.1% among films, against a bar of 3.5% and 19% for predicting no change", "least_change_taken_as_resolved": "7%"}, "dielectric constant κ": {"bar": "missed, with an error in a change of 37% (45% among films), against a bar of 15% and 90% for predicting no change", "least_change_taken_as_resolved": "57%"}, "Tauc gap": {"bar": "missed, with an error in a change of 23%, against a bar of 9% and 39% for predicting no change", "least_change_taken_as_resolved": "26%"}, "mean bond length": {"bar": "missed, with an error in a change of 2.7% among films, against a bar of 2% and 22% for predicting no change", "least_change_taken_as_resolved": "4%"}, "mean coordination number": {"bar": "missed, with an error in a change of 13% (15% among films), against a bar of 10% and 69% for predicting no change", "least_change_taken_as_resolved": "17%"}}}, "atoms_in_the_cell": {"Hf": 5, "O": 73, "Ta": 22, "Zr": 4}, "density_g_per_cm3": 7.938, "youngs_modulus_gpa": 126.195, "mean_coordination": 6.0, "mean_bond_length_angstrom": 2.008, "formation_energy_ev_per_atom": -3.202, "bulk_modulus_gpa": 103.252, "shear_modulus_gpa": 48.675, "failures": [], "structure_from_the_learned_potential": {"cubic_cell_side_angstrom": 11.148, "positions_angstrom": {"Hf": [[3.511, 6.018, 6.014], [1.366, 1.828, 6.881], [7.846, 8.918, 0.253], [5.529, 6.488, 10.809], [6.424, 3.695, 5.057]], "O": [[0.53, 8.706, 2.736], [6.605, 10.012, 4.52], [9.157, 4.608, 2.615], [5.482, 10.662, 6.994], [8.364, 6.373, 8.433], [7.53, 6.962, 10.835], [8.175, 2.339, 1.313], [4.551, 4.689, 4.888], [3.764, 1.141, 3.26], [0.036, 2.617, 9.744], [9.708, 7.988, 10.187], [8.122, 11.119, 6.918], [6.97, 5.288, 6.281], [7.962, 10.589, 1.448], [7.5, 2.497, 6.41], [2.094, 9.736, 10.438], [6.097, 0.71, 2.655], [1.005, 7.307, 10.734], [10.1, 0.875, 2.433], [3.849, 9.851, 4.285], [10.218, 5.901, 0.714], [2.247, 4.566, 10.278], [5.784, 8.657, 0.376], [5.032, 2.469, 7.974], [10.599, 5.316, 9.226], [8.466, 0.613, 4.544], [0.153, 3.351, 1.077], [5.453, 1.635, 5.346], [10.013, 9.465, 6.402], [10.063, 1.648, 7.542], [0.937, 8.286, 8.223], [4.011, 5.851, 1.138], [5.824, 7.344, 8.887], [4.291, 11.116, 0.617], [1.605, 5.768, 5.701], [5.322, 3.554, 2.361], [1.517, 5.801, 1.794], [8.824, 7.972, 1.873], [6.793, 5.187, 3.716], [9.117, 1.131, 10.354], [8.613, 7.766, 4.858], [6.088, 2.283, 11.095], [1.486, 8.607, 5.244], [1.527, 10.99, 7.004], [7.228, 8.472, 6.777], [0.373, 3.755, 6.931], [10.737, 6.254, 3.782], [10.668, 9.746, 0.471], [2.537, 2.269, 5.41], [10.644, 10.355, 8.904], [3.503, 7.047, 3.898], [8.051, 4.388, 0.047], [2.322, 2.439, 8.51], [4.204, 7.801, 6.696], [7.188, 1.272, 8.894], [3.554, 4.901, 7.637], [8.524, 3.509, 8.87], [5.085, 4.742, 9.921], [7.494, 2.76, 3.579], [0.625, 3.847, 3.77], [3.611, 2.437, 10.678], [0.007, 1.489, 5.138], [6.394, 5.766, 1.486], [3.639, 7.407, 10.488], [9.552, 9.765, 3.842], [7.921, 9.866, 9.607], [4.552, 9.649, 9.225], [1.494, 10.999, 3.345], [2.577, 2.734, 1.84], [3.101, 8.817, 1.727], [9.919, 6.03, 6.319], [1.162, 0.688, 0.77], [9.535, 3.634, 5.289]], "Ta": [[5.403, 8.723, 7.782], [11.124, 4.962, 5.297], [0.426, 8.976, 10.07], [8.13, 0.908, 2.562], [9.209, 6.202, 10.288], [9.388, 1.856, 5.725], [0.683, 9.364, 6.747], [3.866, 3.612, 9.0], [8.137, 6.642, 6.66], [8.958, 0.034, 8.823], [11.026, 4.826, 2.09], [2.572, 8.7, 3.516], [7.464, 4.188, 2.061], [5.12, 0.162, 4.185], [0.212, 10.756, 1.932], [7.783, 2.556, 10.462], [3.964, 9.463, 11.059], [9.919, 7.981, 3.304], [8.27, 9.73, 5.368], [10.36, 3.624, 8.516], [6.242, 1.211, 7.258], [2.365, 6.14, 0.122]], "Zr": [[1.603, 2.473, 11.069], [4.497, 1.922, 1.34], [1.822, 1.91, 3.621], [4.861, 5.485, 2.903]]}}, "structure_relaxed_by_dft": {"cubic_cell_side_angstrom": 11.025, "positions_angstrom": {"Hf": [[3.453, 6.08, 5.946], [1.392, 1.704, 6.785], [7.609, 8.886, 0.188], [5.427, 6.41, 10.593], [6.382, 3.723, 4.929]], "O": [[0.461, 8.389, 2.643], [6.545, 9.749, 4.323], [9.039, 4.422, 2.479], [5.308, 10.649, 6.532], [8.494, 6.381, 8.446], [7.409, 6.878, 10.66], [8.348, 2.309, 1.185], [4.614, 4.817, 4.944], [3.692, 0.976, 3.222], [0.187, 2.351, 9.608], [9.498, 8.09, 10.274], [7.948, 0.035, 6.793], [7.031, 5.247, 6.248], [7.861, 10.61, 1.222], [7.424, 2.512, 6.334], [2.026, 9.769, 10.237], [6.048, 0.663, 2.716], [0.893, 7.253, 10.643], [10.0, 0.922, 2.598], [3.818, 9.64, 4.252], [9.981, 6.308, 1.192], [2.243, 4.498, 10.132], [5.61, 8.539, 0.322], [4.943, 2.578, 7.767], [10.537, 5.134, 9.5], [8.374, 0.5, 4.473], [0.146, 3.422, 0.873], [5.408, 1.759, 5.206], [9.942, 9.479, 6.158], [9.929, 1.562, 7.495], [0.822, 8.112, 8.147], [3.953, 5.835, 1.1], [5.789, 7.275, 8.673], [4.301, 0.026, 0.575], [1.632, 5.537, 5.554], [5.208, 3.536, 2.675], [1.475, 5.729, 1.771], [8.202, 7.98, 1.916], [6.827, 5.185, 3.599], [9.0, 1.119, 10.166], [8.576, 7.62, 4.7], [6.164, 2.737, 0.396], [1.528, 8.283, 5.237], [1.614, 10.747, 6.932], [7.24, 8.437, 6.647], [0.396, 3.651, 6.924], [10.541, 6.047, 3.783], [10.656, 9.836, 0.512], [2.52, 2.153, 5.3], [10.412, 10.173, 8.729], [3.473, 6.954, 3.829], [8.186, 4.422, 11.009], [2.404, 2.336, 8.349], [4.147, 7.878, 6.598], [6.934, 1.333, 8.871], [3.443, 5.005, 7.613], [8.508, 3.442, 8.728], [5.157, 4.641, 9.737], [7.45, 2.674, 3.463], [0.593, 3.689, 3.68], [3.635, 2.413, 10.621], [0.012, 1.38, 5.112], [6.281, 5.594, 1.34], [3.53, 7.348, 10.26], [9.508, 9.557, 3.488], [7.624, 9.741, 9.316], [4.556, 9.67, 9.051], [1.462, 10.544, 3.548], [2.608, 2.809, 1.907], [3.018, 8.753, 1.637], [9.926, 5.997, 6.325], [1.211, 0.753, 1.34], [9.422, 3.542, 5.227]], "Ta": [[5.406, 8.727, 7.649], [10.98, 4.825, 5.266], [0.355, 8.929, 9.963], [8.053, 0.947, 2.481], [9.16, 6.2, 10.394], [9.265, 1.747, 5.691], [0.697, 9.174, 6.641], [3.756, 3.644, 8.892], [8.149, 6.611, 6.674], [8.757, 0.027, 8.642], [10.899, 4.701, 2.136], [2.476, 8.606, 3.445], [7.299, 4.043, 1.911], [5.069, 0.078, 4.274], [0.044, 10.446, 2.232], [7.738, 2.571, 10.303], [3.86, 9.423, 10.897], [9.664, 7.629, 2.972], [8.224, 9.56, 5.136], [10.373, 3.537, 8.542], [6.116, 1.3, 7.096], [2.302, 6.084, 0.101]], "Zr": [[1.632, 2.283, 0.07], [4.493, 1.942, 1.453], [1.788, 1.742, 3.501], [4.848, 5.538, 2.898]]}}, "run_times": ["melt and quench on the learned potential PET-MAD-S 1.6, 6 runs (101 to 104 atoms): 7,560 to 8,219 s each on 4 vCPUs (AMD EPYC).", "r²SCAN+rVV10 relaxation in VASP, 6 runs (101 to 104 atoms): 280 to 1,608 s each on 16 vCPUs (AMD EPYC, Intel Xeon).", "r²SCAN response to a field in VASP, 4 runs (101 to 104 atoms): 1,202 to 1,529 s each on 16 vCPUs (Intel Xeon).", "r²SCAN+rVV10 force constants in VASP, 4 runs (101 to 104 atoms): 557 to 883 s each on 16 vCPUs (AMD EPYC, Intel Xeon).", "r²SCAN+rVV10 elastic constants in VASP, 6 runs (101 to 104 atoms): 881 to 1,257 s each on 16 vCPUs (AMD EPYC, Intel Xeon).", "HSE06 levels in VASP, 4 runs (101 to 104 atoms): 236 to 332 s each on 16 vCPUs (AMD EPYC, Intel Xeon).", "r²SCAN optical spectrum in VASP, 4 runs (101 to 104 atoms): 608 to 1,270 s each on 16 vCPUs (AMD EPYC, Intel Xeon)."]}